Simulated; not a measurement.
{"formula": "Ca5SnS6", "space_group": "C2/m", "property": "band gap under pressure", "method": {"name": "r²SCAN, from cells of slightly less and more volume with the shape and atoms relaxed, at 0 K", "program": "dft", "known_error": "In our tests of r²SCAN on nine mostly stiff crystals without moments, the gap's dE/d ln V was on average 1.0 eV from the measured one and its dE/dP 7 meV per GPa, though a soft crystal's error per GPa can be many times that."}, "notes": ["The slopes leave out spin–orbit coupling, which can change them.", "The remaining notes are on the crystal's structure and ground state.", "The gap in r²SCAN is typically 20 to 30% too narrow, by our tests."], "structure": {"cell": {"a": 7.02, "b": 12.158, "c": 7.015, "beta": 109.49}, "sites": [["Ca", "2a", 0, 0, 0], ["Ca", "4g", 0, 0.3351, 0], ["Ca", "4h", 0, 0.1672, 0.5], ["Sn", "2d", 0, 0.5, 0.5], ["S", "4i", 0.2454, 0, 0.7534], ["S", "8j", 0.2462, 0.1694, 0.247]], "relaxed_in": "r²SCAN", "starting_structure": "a calculated one from the Alexandria database"}, "values": {"gap_slope_with_pressure_meV_per_GPa": -78.9, "gap_slope_with_log_volume_eV": 4.8, "least_direct_gap_slope_with_log_volume_eV": 4.61, "hydrostatic_bulk_modulus_GPa": 60.8}, "ground_state": {"method": "r²SCAN", "program": "dft", "energy_above_hull_meV_per_atom": 33, "band_gap_eV": 2.18, "band_gap_with_spin_orbit_eV": 2.18, "magnetic_order": "none"}, "notes_on_the_results": {"notes": ["With 2% less and more volume (steps of 0.02 in ln V), and the shape and atoms relaxed, the pressure changes by +1.27 and −1.17 GPa, which is a bulk modulus of 60.8 GPa. Each 1% of volume changes a by 0.33%, b by 0.34% and c by 0.33%, and the angles too.", "The r²SCAN gap changes by −97 meV when squeezed and by +95 meV when stretched, so dE/d ln V is 4.80 eV and dE/dP is −78.9 meV per GPa.", "The least direct gap changes by −94 meV when squeezed and by +91 meV when stretched, so its dE/d ln V is 4.61 eV and its dE/dP is −75.7 meV per GPa."]}, "run_times": {"this_property": ["r²SCAN relaxation in a fixed cell, 7 runs (12 atoms, 135 k-points): from 6 s (1 step) to 14 s (2 steps) on 16 vCPUs, summing to 77 s.", "r²SCAN single point with band energies, 3 runs (12 atoms, 36 k-points): from 13 s (bands at 26 k-points) to 15 s (bands at 46 k-points) on 4 vCPUs (AMD EPYC), summing to 41 s.", "Together these used 23 vCPU-minutes."]}}